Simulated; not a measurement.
{"formula": "La2Co2Ni", "space_group": "C2/m", "property": "relaxed structure and formation energy", "method": {"name": "r²SCAN", "program": "dft", "known_error": "On magnetic metals in our tests, it missed measured formation enthalpies by 0.08 eV per atom and volumes by 2% on average. Its competing phases and elements may have used any of our builds. Put on one zero, their energies agreed within 0.13 meV per atom in nine of ten, but about one magnetic run in fifty ended in another state."}, "notes": ["The hull is built from a list of measured and predicted phases of these elements, in the same method. Most of those were relaxed by a learned potential and then loosely by DFT, which in a few left the potential's cell as it was.", "In our tests the cohesive energies of 22 transition metals missed by 0.4 eV per atom on average, and a compound carries its elements' errors in proportion.", "The states at the Fermi level are averaged over about 0.1 eV.", "A label such as La1 counts that element's sites, in the structure's order.", "The formation energy is relative to double hcp La, ferromagnetic fcc Co (lower in r²SCAN than its usual form) and ferromagnetic fcc Ni.", "r²SCAN puts the magnetic metals Cr, Fe and Co too low in energy beside many of their compounds, so one that has been made can seem unstable, most of all where that element is among its competing phases. In our tests, the formation energies of CoSb, Co₂P, Zr₂Co, HfCo₂, FeGe, FeSi and Cr₃Si lay about 0.1 to 0.2 eV per atom above measured ones, but those of Pt's alloys with Cr or Fe (CrPt₃, FePt, FePt₃ and Fe₃Pt) lay about as far below.", "r²SCAN can give a metal moments that are too large, or that the real one lacks, and can choose the wrong order."], "caution": "Some of these results are doubtful; see the notes after them.", "structure": {"cell": {"a": 10.147, "b": 4.727, "c": 9.12, "beta": 116.54}, "sites": [["La", "4i", 0.3069, 0, 0.3987], ["La", "4i", 0.3189, 0, 0.9138], ["Co", "8j", 0.0014, 0.2469, 0.7383], ["Ni", "2a", 0, 0, 0], ["Ni", "2c", 0, 0, 0.5]], "relaxed_in": "r²SCAN", "before_relaxation": {"source": "a guess, made by putting other elements into a known structure and scaling its cell", "space_group": "Immm", "cell": {"a": 4.153, "b": 5.481, "c": 8.338}, "sites": [["La", "4i", 0, 0, 0.3032], ["Ni", "2b", 0, 0.5, 0.5], ["Co", "4g", 0, 0.2455, 0]]}}, "values": {"formation_energy_eV_per_atom": -0.066, "energy_above_hull_meV_per_atom": 68, "cohesive_energy_eV_per_atom": 4.46, "band_gap_eV": 0.0, "states_at_fermi_level_per_eV_per_atom": 0.64, "unenhanced_sommerfeld_coefficient_mJ_per_K2_per_mol_of_atoms": 1.51, "density_g_per_cm3": 7.71, "volume_Å3_per_atom": 19.57, "magnetic_order": "antiferromagnetic", "kind_of_order_is_decided_in_this_method": true, "net_moment_μB_per_formula_unit": 0.0, "dimensions_of_bonding": 3, "is_polar": false, "nearest_neighbours_Å": {"Co–Co": 2.33, "Co–Ni": 2.46, "La–Ni": 2.88}, "neighbours": {"La1": "4 Ni (2 at 2.94, 1 at 3.58 and 1 at 3.62 Å), 6 Co (2 at 2.99, 2 at 3.04 and 2 at 3.07 Å) and 5 La (2 at 3.48, 2 at 3.50 and 1 at 3.51 Å)", "La2": "2 Ni at 2.88 Å, 6 Co (4 at 3.11 and 2 at 3.17 Å) and 5 La (1 at 3.29, 2 at 3.46 and 2 at 3.48 Å)", "Co": "2 Co at 2.33 and 2.39 Å, 2 Ni at 2.46 and 2.66 Å and 6 La at 2.99 to 3.17 Å", "Ni1": "4 Co at 2.66 Å and 8 La (4 at 2.88, 2 at 3.58 and 2 at 3.66 Å) [distorted icosahedron]", "Ni2": "4 Co at 2.46 Å and 8 La (4 at 2.94, 2 at 3.62 and 2 at 3.71 Å)"}, "lowest_mixture_of_other_formulas": [{"formula": "LaCo3", "space_group": "R-3m", "share_of_atoms": 0.4, "formation_energy_eV_per_atom": -0.036, "structure_is_from": "Alexandria"}, {"formula": "LaNi", "space_group": "Cmcm", "share_of_atoms": 0.4, "formation_energy_eV_per_atom": -0.264, "structure_is_from": "the Materials Project"}, {"formula": "LaCo", "space_group": "P6_3/mmc", "share_of_atoms": 0.2, "formation_energy_eV_per_atom": -0.07, "structure_is_from": "our own calculations"}], "energy_above_that_mixture_meV_per_atom": 68}, "notes_on_the_results": {"notes": ["DFT reaches this structure both by itself and after a learned potential has taken the relaxation's first steps. No distortion of lower symmetry was looked for, except any that an order of spins or orbitals brings, so the crystal may be unstable against one.", "The crystal's relaxation began in space group Immm with 5 atoms in the primitive cell, and didn't keep that symmetry.", "Another structure of this formula, one from Alexandria in space group C2/m too, with much the same sites but 2% smaller in volume, lies 7 meV per atom above the crystal.", "The pattern of the opposed spins is in doubt, since the order that was lowest in rougher runs seems to lack a change of structure by which the ground state gained."]}, "run_times": {"relaxation_and_ground_state": ["The learned potential PET-OMat, first guess at the structure, which DFT may not use (5 atoms): 10 s on 4 vCPUs (AMD EPYC).", "r²SCAN single point, 12 runs: from 6 s (5 atoms, 96 k-points, spin-polarised) to 25 s (5 atoms, 972 k-points, spin-polarised) on 4 vCPUs (Intel Xeon), summing to 2.9 min.", "r²SCAN single point, 14 runs (spin-polarised): from 10 s (10 atoms, 216 k-points, light settings) to 2.0 min (20 atoms, 240 k-points, light settings) on 16 vCPUs, summing to 9.6 min.", "r²SCAN relaxation, 5 runs (spin-polarised): from 11 s (10 atoms, 196 k-points, 6 steps) to 3.6 min (20 atoms, 108 k-points, 10 steps) on 16 vCPUs, summing to 5.9 min.", "r²SCAN relaxation, 2 runs (5 atoms, spin-polarised): 8 s (144 k-points, 2 steps) and 31 s (160 k-points, 12 steps) on 4 vCPUs (Intel Xeon).", "r²SCAN single point (10 atoms, 216 k-points, spin-polarised, light settings): 27 s on 4 vCPUs (Intel Xeon).", "r²SCAN single point, 2 runs (spin-polarised, light settings): 18 s (10 atoms, 288 k-points) and 6.5 min (20 atoms, 240 k-points) on 16 vCPUs.", "r²SCAN single point with band energies (20 atoms, 256 k-points, bands at 168 k-points, spin-polarised): 3.3 min on 16 vCPUs (Intel Xeon).", "Together these used 7.1 vCPU-hours."]}}